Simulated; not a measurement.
{"title": "HI breaking the Ge–Ge back bond of (*Ge)₂GeI₂, on Ge(111), with one H on each top Ge atom (after 1 HI)", "sort": "cleavage of a back bond", "process": "chemical etching, by neutral molecules or atoms in a vacuum, with no ions, light or solvent", "equation": "(*Ge)₂GeI₂ + HI(g) → (*Ge)GeI₃ + *GeH", "notation": "A star marks an atom that is bound to the rest of the solid, a dot a dangling bond, and (g) one molecule or atom in the gas.", "surface": "Ge(111), with one H on each top Ge atom. On the reacting Ge atom, I took the place of H. The surface had already been through (*Ge)₃GeI + HI(g) → (*Ge)₂GeI₂ + *GeH. Each earlier step gave the lowest such product that a search found, whatever its barrier.", "molecules": ["HI, hydrogen iodide"], "series": [{"series": "A molecule breaks one of a surface atom's bonds (the proton's relay: none; the surface: Ge(111), with one H on each top Ge atom; the site: 1; the bond: to *Ge (a back bond); the atom's end groups: I₂; the atom's bonds to the solid: 2; the earlier steps: 1 × HI)", "what_changes": "the etchant", "here": "HI"}, {"series": "A molecule breaks one of a surface atom's bonds (the etchant: HI; the proton's relay: none; the atom's end groups: I₂; the atom's bonds to the solid: 2; the earlier steps: 1 × HI; the kind of bond: one to the solid)", "what_changes": "the surface and its site, and where an atom has unlike bonds the one that breaks", "here": "Ge(111), with one H on each top Ge atom; site 1; (*Ge)₂GeI₂; bond to *Ge (a back bond)"}, {"series": "A molecule breaks one of a surface atom's bonds (the etchant: HI; the proton's relay: none; the surface: Ge(111), with one H on each top Ge atom; the site: 1; the atom's end groups at first: I; the kind of bond: one to the solid; the earlier steps' gas: HI)", "what_changes": "the number of earlier steps on that atom", "here": "1, (*Ge)₂GeI₂, bond to *Ge (a back bond)"}, {"series": "A molecule breaks one of a surface atom's bonds (the etchant: HX; the proton's relay: none; the surface: Ge(111), with one H on each top Ge atom; the site: 1; the bond: to *Ge (a back bond); the atom's end groups: X₂; the atom's bonds to the solid: 2; the earlier steps: 1 × HX)", "what_changes": "the halogen X", "here": "I"}], "method": {"slab": "The slab was cut from the bulk crystal, with 3 bilayers and an H-capped back. The lowest bilayer and its H are held. For this record DFT relaxed all but the 27 held atoms of the slab's 74 (Ge₅₄H₁₈I₂), in a periodic cell of 12.00 by 12.00 Å at 120° (1.25 nm²) that is 27.5 Å high.", "dft": "Plane-wave PAW DFT, with a cutoff of 510 eV (around which the plane waves fade out), a 2×2 mesh of k-points shifted from Γ by 0.5 and 0.5 of a step, Gaussian smearing of 0.01 eV and a dipole correction. Each gas is one molecule in a box, at the same cutoff. Structures were converged on r²SCAN+rVV10's own forces, to 0.03 eV/Å unless a doubt says otherwise, by our optimiser, in which a learned potential only chooses the next point. Each energy is then a single point with a search for lower electronic states, magnetic ones included. The values in HSE06-D3(BJ), rev-vdW-DF2 and RPBE are such single points on r²SCAN+rVV10's structures, and not those methods' own minima or saddles. RPBE has no dispersion term, so can put a state that dispersion binds, as it does a large adsorbed molecule, far too high.", "search": "Paths were searched with the potential PET-MAD (PET-MAD-S 1.6, learned from r²SCAN without spin), with D3(BJ) added. From 2 choices of reacting atoms it relaxed 326 poses with the bonds half made, tried to climb from 45 of them to saddles, and drove the bonds from 78 other starts, and found 8 paths, repeats included. 2 of the lowest paths were then tried in DFT. A path, or another reaction altogether, may exist. Beside those counts, a second search from 40 new starts, with another learned potential, offered DFT no further path.", "zero_point_terms": "They are harmonic, from the vibrations of 12 atoms at and around the reacting bonds, with all the others held.", "warnings": "The optimiser's points go through the program's interface for dynamics, which can warn of a trajectory's energy whenever the search jumps to an unrelated structure. A real change of electronic state at a given structure shows against its single point, and is then listed as a doubt."}, "known_errors": ["Where 17 saddles from the same search were set against experiments, mostly for small molecules on silicon and metals, r²SCAN+rVV10's energy from the gas was off by 0.38 eV on average (70% of their mean size), and too low in 16. Against seven measured activation energies of eliminations from silanes, halodisilanes and germanes in the gas, r²SCAN+rVV10 with zero-point terms was off by 0.18 eV on average (8%), and missed our mark on the changes between like reactions (0.28 eV off, or about 100% of their mean size). On those molecules ωB97M-V (7%) and CCSD(T) (5%) met our marks. The highest step of one atom's removal didn't predict the measured activation energies of eight whole etches of Si and SiO₂, and missed our mark. Three of those, all by halogens or their atoms, had a stage for which no path to a stable product was found, and the other five were off by 0.8 eV on average (about 80%).", "In a random 44 steps with a whole barrier, a harder search from another seed moved that by a mean 0.04 eV (3%), and lowered no highest saddle by over 0.05 eV, but in two it found only a barrier 0.3 or 0.5 eV (5 or 48%) higher. Of eight with a partial or stray path, it lowered one by 1.05 eV (75% of those barriers' mean). Of 11 with no barrier, it gave a saddle in one. ", "Energies are electronic ones, extrapolated to no smearing, with no zero-point, thermal or entropy terms and no spin–orbit coupling. They hold for this slab and coverage, and the slab's size wasn't varied for this case.", "A surface that earlier steps prepared may not be in its lowest form. "], "reacting_bonds": {"mechanism_searched": "The reacting Ge atom gains I, and the Ge atom from which it parts gains H.", "where_the_product's_search_began": "directly", "bonds_to_form": ["Ge46–I75", "Ge40–H76"], "bonds_to_break": ["I75–H76", "Ge46–Ge40"]}, "outcome": "No path for this step was found, so the barrier is unknown. The search ended thus: “The search hadn't ended after 540 DFT calculations.” The product is the lowest that a separate search with the potential found, relaxed by DFT.", "values": [{"quantity": "barrier", "definition": "No path was found.", "eV": null}, {"quantity": "adsorption energy", "definition": "The energy of the adsorbed complex less that of the reactants apart. It's negative where the gas binds, before it reacts. Only places near the reacting sites were searched.", "eV": {"r²SCAN+rVV10": -0.27, "HSE06-D3(BJ)": -0.39, "rev-vdW-DF2": -0.27, "RPBE": 0.06}, "agreement": "The slab's 3 methods with dispersion agree on the sign, and span 0.12 eV, or 44% of r²SCAN+rVV10's value. RPBE, without dispersion, has the opposite sign to r²SCAN+rVV10.", "zero_point_term_to_add_eV": {"r²SCAN+rVV10": 0.02}}, {"quantity": "reaction energy", "definition": "The energy of the surface after the step less that of the reactants apart. It's negative where the step releases energy.", "eV": {"r²SCAN+rVV10": -0.24, "HSE06-D3(BJ)": -0.24, "rev-vdW-DF2": -0.28, "RPBE": 0.07}, "agreement": "The slab's 3 methods with dispersion agree on the sign, and span 0.04 eV, or 17% of r²SCAN+rVV10's value. RPBE, without dispersion, has the opposite sign to r²SCAN+rVV10.", "zero_point_term_to_add_eV": {"r²SCAN+rVV10": 0.06}}], "states": {"about": "All of these are r²SCAN+rVV10's, unless a key names another method. An atom's number is its place in the cell, and a bonded neighbour is any atom within about 1.3 times the sum of the covalent radii, which at a saddle can be a mere contact. Energies count from the surface before the step, with any arriving gas far away. Stiff vibrations are the harmonic ones above 1300 cm⁻¹, of the atoms around the reacting bonds alone. Bader's charges are left out where their basins were doubtful, and on a slab with covalent bonds between like atoms, where their signs can mislead. Löwdin's are on another scale, and are too positive by the electrons that their orbitals miss, as their mean shows. A slab's gap and edges are those of the whole thin slab at its k-points, surface states and underside included, so they aren't the material's own. Those points omit Γ, so they can overstate even the slab's gap, and serve only to compare states. Where a molecule has no bound empty level, its LUMO is a state of its box. The dipole is the whole cell's, and is positive where its positive end is on top.", "in_order": [{"state": "the surface before the step", "is": "a minimum", "lengths_Å": {"Ge46–Ge40": 2.51}, "stiff_vibrations_per_cm": [2052, 2099], "bonded_neighbours_Å": {"Ge40": "Ge50 2.44, Ge49 2.44, Ge46 2.51, Ge31 2.51", "Ge46": "Ge40 2.51, Ge39 2.51, I73 2.58, I72 2.63"}, "loewdin_charges_e": {"Ge40": 0.01, "Ge46": 0.22, "mean of all atoms": 0.03}, "gap_eV": {"r²SCAN+rVV10": 1.03, "HSE06-D3(BJ)": 1.42}, "band_edges_from_the_vacuum_eV": {"r²SCAN+rVV10": {"highest_filled": -5.13, "lowest_empty": -4.1}, "HSE06-D3(BJ)": {"highest_filled": -5.31, "lowest_empty": -3.89}}, "dipole_e_Å": -0.3}, {"state": "the arriving gas", "is": "a molecule of HI", "lengths_Å": {"I75–H76": 1.61}, "stiff_vibrations_per_cm": [2322], "bonded_neighbours_Å": {"I75": "H76 1.61", "H76": "I75 1.61"}, "loewdin_charges_e": {"I75": -0.04, "H76": 0.11, "mean of all atoms": 0.04}, "homo_lumo_gap_eV": {"r²SCAN+rVV10": 5.62, "HSE06-D3(BJ)": 6.19}}, {"state": "the adsorbed complex", "is": "a minimum off the path, the lowest that was found with the gas whole, which may lie at another site", "energy_eV": -0.27, "lengths_Å": {"I75–H76": 1.64, "H76–I72": 2.61, "I75–I72": 4.24}, "stiff_vibrations_per_cm": [2014, 2072, 2109], "bonded_neighbours_Å": {"I72": "Ge46 2.66", "I75": "H76 1.64", "H76": "I75 1.64"}, "loewdin_charges_e": {"I72": -0.11, "I75": -0.08, "H76": 0.08, "mean of all atoms": 0.03}, "gap_eV": {"r²SCAN+rVV10": 1.01, "HSE06-D3(BJ)": 1.39}, "dipole_e_Å": -0.41}, {"state": "the surface after the step", "is": "a minimum", "energy_eV": -0.24, "lengths_Å": {"Ge46–I75": 2.59, "Ge40–H76": 1.53, "I75–H76": 5.25, "Ge46–Ge40": 4.15}, "stiff_vibrations_per_cm": [2051, 2074, 2078], "bonded_neighbours_Å": {"Ge40": "H76 1.53, Ge49 2.41, Ge31 2.43, Ge50 2.43", "Ge46": "I72 2.59, I75 2.59, I73 2.59, Ge39 2.78", "I75": "Ge46 2.59", "H76": "Ge40 1.53"}, "loewdin_charges_e": {"Ge40": 0.09, "Ge46": 0.23, "I75": -0.1, "H76": -0.05, "mean of all atoms": 0.03}, "gap_eV": {"r²SCAN+rVV10": 0.65, "HSE06-D3(BJ)": 0.99}, "band_edges_from_the_vacuum_eV": {"r²SCAN+rVV10": {"highest_filled": -5.43, "lowest_empty": -4.78}, "HSE06-D3(BJ)": {"highest_filled": -5.59, "lowest_empty": -4.61}}, "dipole_e_Å": -0.47}]}, "structures": {"about": "Positions in Å of the reacting groups and the atoms that hold them, with the vacuum along +z. The minima and saddles are r²SCAN+rVV10's. The slab is periodic in its plane, so two bonded atoms may be printed a cell apart.", "the surface before the step": "Ge31 5.97 8.05 11.73; Ge39 4.08 4.53 14.23; Ge40 6.12 8.06 14.23; Ge46 4.65 6.55 15.61; Ge49 8.19 6.92 14.82; Ge50 6.04 10.40 14.90; I72 6.12 5.71 17.62; I73 2.94 7.55 17.27", "the surface after the step": "Ge31 6.03 8.09 11.59; Ge39 4.01 4.47 14.38; Ge40 6.11 8.07 14.02; Ge46 4.00 5.83 16.80; Ge49 8.05 6.89 14.85; Ge50 6.03 10.36 14.82; I72 4.02 8.37 17.30; I73 6.01 5.15 18.28; I75 1.99 5.16 18.28; H76 4.89 7.25 14.44"}, "run_times": ["r²SCAN+rVV10 relaxation, with the learned potential PET-MAD choosing the steps, 13 runs (72 to 76 atoms): 49 to 289 s each on 16 vCPUs (AMD EPYC, AMD EPYC 9755, Intel Xeon, Intel Xeon 6975P-C).", "r²SCAN+rVV10 single point, with a search for lower electronic states, 13 runs (72 to 76 atoms): 108 to 562 s each on 16 vCPUs (AMD EPYC, AMD EPYC 9755, Intel Xeon).", "search for the lowest product with the learned potential PET-MAD and D3(BJ), 2 runs (74 to 76 atoms): 132 to 202 s each on 16 vCPUs (AMD EPYC, Intel Xeon).", "r²SCAN+rVV10 relaxation of a molecule in the DFT code, with the learned potential PET-MAD choosing the steps (2 atoms): 13 s on 8 vCPUs (AMD EPYC).", "r²SCAN+rVV10 single point of a molecule in the DFT code, with a search for lower electronic states (2 atoms): 13 s on 8 vCPUs (AMD EPYC).", "relaxations with the learned potential PET-MAD and D3(BJ) (74 atoms): 116 s on 8 vCPUs (AMD EPYC).", "search for the step's paths with the learned potential PET-MAD and D3(BJ), 2 runs (76 atoms): 3,445 to 10,709 s each on 16 vCPUs (AMD EPYC, Intel Xeon).", "starts for a second search with the learned potential PET-MAD and D3(BJ), 2 runs (76 atoms): 220 to 307 s each on 8 vCPUs (AMD EPYC).", "searches for saddles and their ends with a learned potential, and not DFT, 2 runs (76 atoms): 34 to 39 s each on one shared H100.", "r²SCAN+rVV10 search for saddles and their ends in the DFT code, with the learned potential PET-MAD choosing the steps, 2 runs (76 atoms): 16,178 to 27,209 s each on 16 vCPUs (Intel Xeon, Intel Xeon Platinum 8488C).", "rev-vdW-DF2 single point of a molecule in the DFT code, with a search for lower electronic states (2 atoms): 24 s on 8 vCPUs (Intel Xeon).", "RPBE single point of a molecule in the DFT code, with a search for lower electronic states (2 atoms): 14 s on 8 vCPUs (AMD EPYC).", "HSE06-D3(BJ) single point of a molecule in the DFT code, with a search for lower electronic states (2 atoms): 24 s on 8 vCPUs (AMD EPYC).", "rev-vdW-DF2 single point, with a search for lower electronic states, 4 runs (74 to 76 atoms): 183 to 358 s each on 16 vCPUs (AMD EPYC, AMD EPYC 9755, Intel Xeon).", "RPBE single point, with a search for lower electronic states, 4 runs (74 to 76 atoms): 101 to 256 s each on 16 vCPUs (AMD EPYC, AMD EPYC 9755, Intel Xeon).", "HSE06-D3(BJ) single point, with a search for lower electronic states, 4 runs (74 to 76 atoms): 23 to 24 s each on one H100.", "r²SCAN+rVV10 force constants by finite differences in the DFT code, 4 runs (74 to 76 atoms): 760 to 1,495 s each on 16 vCPUs (AMD EPYC, Intel Xeon, Intel Xeon 6975P-C).", "r²SCAN+rVV10 force constants by finite differences in the DFT code (2 atoms): 43 s on 8 vCPUs (Intel Xeon)."]}